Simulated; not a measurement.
{"formula": "Mg8PtGe2", "space_group": "C2/m", "property": "electric field gradients and quadrupole couplings", "method": {"name": "r²SCAN", "program": "dft", "known_error": "These runs use's own PAW data, which differ from the ground state's."}, "notes": ["The gradients are for atoms at rest. Vzz is the tensor's principal value of largest size. A coupling is the size of eQVzz/h, for the isotope's tabulated quadrupole moment Q (Stone, IAEA, INDC(NDS)-0833, 2021). A site's number counts its element's sites in the structure's order.", "Spin–orbit coupling is left out, which can move the gradients at and beside Pt. In our tests it moved some heavy elements' by next to nothing, and Bi's in Bi₂Se₃ by over half.", "We haven't compared a gradient at Pt with measurement, so the known error doesn't cover it."], "caution": "Some of these results are doubtful; see the notes after them.", "structure": {"cell": {"a": 15.855, "b": 4.461, "c": 6.631, "beta": 113.12}, "sites": [["Mg", "4i", 0.0915, 0, 0.4369], ["Mg", "4i", 0.1614, 0, 0.9432], ["Mg", "4i", 0.3114, 0, 0.719], ["Mg", "4i", 0.4728, 0, 0.1959], ["Pt", "2a", 0, 0, 0], ["Ge", "4i", 0.3208, 0, 0.3165]], "relaxed_in": "r²SCAN", "starting_structure": "a calculated one from the Alexandria database"}, "values": {"sites": {"Mg1": {"Vzz_1e21_V_per_m2": 2.02, "asymmetry": 0.98, "isotope": "25Mg", "quadrupole_coupling_size_MHz": 9.7, "highest_NQR_line_MHz": 2.57}, "Mg2": {"Vzz_1e21_V_per_m2": -1.28, "asymmetry": 0.39, "isotope": "25Mg", "quadrupole_coupling_size_MHz": 6.17, "highest_NQR_line_MHz": 1.8}, "Mg3": {"Vzz_1e21_V_per_m2": -0.66, "asymmetry": 0.28, "isotope": "25Mg", "quadrupole_coupling_size_MHz": 3.15, "highest_NQR_line_MHz": 0.932}, "Mg4": {"Vzz_1e21_V_per_m2": 1.99, "asymmetry": 0.79, "isotope": "25Mg", "quadrupole_coupling_size_MHz": 9.57, "highest_NQR_line_MHz": 2.62}, "Pt": {"Vzz_1e21_V_per_m2": 10.8, "asymmetry": 1.0}, "Ge": {"Vzz_1e21_V_per_m2": -1.95, "asymmetry": 0.17, "isotope": "73Ge", "quadrupole_coupling_size_MHz": 9.23, "highest_NQR_line_MHz": 1.53}}}, "ground_state": {"method": "r²SCAN", "program": "dft", "energy_above_hull_meV_per_atom": 96, "magnetic_order": "none"}, "notes_on_the_results": {"notes": ["By Löwdin's projections in the DFT code, Pt's d orbitals hold 9.48 electrons, and dxy + dx²−y² − (dxz + dyz)/2 − dz² is −0.01, with z along the axis of Vzz. These counts move charge from anions to cations, so they compare only between sites with like neighbours, and to about 0.03 electron. A positive imbalance makes Vzz more positive, but uneven p orbitals, which aren't counted, often outweigh it.", "The gradient at Pt is what is left of large parts that cancel.", "At Mg1, Mg2, Mg3, Mg4 and Ge, a coarser mesh of k-points may change the gradient by up to a quarter, or by 0.04 × 10²¹ V/m² where it is small.", "Where the asymmetry is near 1, Vzz's sign and axis say little."]}, "run_times": {"this_property": ["r²SCAN single point with electric field gradients (11 atoms, 960 k-points): 2.9 min on 4 vCPUs (Intel Xeon).", "r²SCAN single point with electric field gradients on a coarser k-mesh as a check (11 atoms, 432 k-points): 80 s on 4 vCPUs (Intel Xeon).", "r²SCAN single point (11 atoms, 432 k-points): 14 s on 16 vCPUs (AMD EPYC).", "Together these used 21 vCPU-minutes."]}}